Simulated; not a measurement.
{"formula": "LiCr2O4", "space_group": "Fd-3m", "property": "relaxed structure and formation energy", "method": {"name": "r²SCAN+U (U = 1 eV on Cr)", "program": "dft", "known_error": "On oxides and halides with a U in our tests, it missed measured formation enthalpies by 0.03 eV per atom and volumes by 1% on average. Its competing phases and elements may have used any of our builds. Put on one zero, their energies agreed within 0.13 meV per atom in nine of ten, but about one magnetic run in fifty ended in another state."}, "notes": ["A learned potential took the relaxation's first steps, and DFT finished it. No distortion of lower symmetry was looked for, except any that an order of spins or orbitals brings, so the crystal may be unstable against one.", "The hull is built from a list of measured and predicted phases of these elements, in the same method. Most of those were relaxed by a learned potential and then loosely by DFT, which in a few left the potential's cell as it was.", "The energies of the metals with a U, and of O₂, F₂ and Cl₂, each have a shift that is fitted to measured formation enthalpies.", "The states at the Fermi level are averaged over about 0.1 eV.", "The formation energy is relative to bcc Li, Cr's fitted energy and O₂'s fitted energy.", "r²SCAN+U can choose the wrong magnetic order, or give one to a crystal that really has none."], "caution": "Some of these results are doubtful; see the notes after them.", "structure": {"origin_choice": 2, "cell": {"a": 8.206}, "sites": [["Li", "8a", 0.125, 0.125, 0.125], ["Cr", "16d", 0.5, 0.5, 0.5], ["O", "32e", 0.2628, 0.2628, 0.2628]], "relaxed_in": "r²SCAN+U (U = 1 eV on Cr)", "before_relaxation": {"source": "a guess, made by putting other elements into another crystal's structure, and relaxing or resizing it with learned potentials", "space_group": "Fd-3m", "origin_choice": 2, "cell": {"a": 8.184}, "sites": [["Li", "8a", 0.125, 0.125, 0.125], ["Cr", "16d", 0.5, 0.5, 0.5], ["O", "32e", 0.2628, 0.2628, 0.2628]]}}, "values": {"formation_energy_eV_per_atom": -2.253, "energy_above_hull_meV_per_atom": 30, "band_gap_eV": 0.0, "states_at_fermi_level_per_eV_per_atom": 0.59, "unenhanced_sommerfeld_coefficient_mJ_per_K2_per_mol_of_atoms": 1.39, "density_g_per_cm3": 4.21, "volume_Å3_per_atom": 9.87, "magnetic_order": "ferromagnetic", "kind_of_order_is_decided_in_this_method": true, "net_moment_μB_per_formula_unit": 5.0, "dimensions_of_bonding": 3, "is_polar": false, "nearest_neighbours_Å": {"Cr–O": 1.95, "Li–O": 1.96}, "neighbours": {"Li": "4 O at 1.96 Å [LiO₄ tetrahedron]", "Cr": "6 O at 1.95 Å [CrO₆ octahedron, angles 84 to 96°]", "O": "3 Cr at 1.95 Å and 1 Li at 1.96 Å"}, "shortest_distances_of_other_pairs_Å": {"Cr–Cr": 2.9, "Li–Cr": 3.4, "Li–Li": 3.55}, "lowest_mixture_of_other_formulas": [{"formula": "Cr2O3", "space_group": "R-3c", "share_of_atoms": 0.476, "formation_energy_eV_per_atom": -2.375, "structure_is_from": "the Materials Project"}, {"formula": "Li2CrO4", "space_group": "R-3", "share_of_atoms": 0.333, "formation_energy_eV_per_atom": -2.08, "structure_is_from": "the Materials Project"}, {"formula": "LiCrO2", "space_group": "R-3m", "share_of_atoms": 0.191, "formation_energy_eV_per_atom": -2.41, "structure_is_from": "the Materials Project"}], "energy_above_that_mixture_meV_per_atom": 30}, "notes_on_the_results": {"notes": ["Through its 4 O, Li shares corners with 12 Cr. Through its 6 O, Cr shares edges with 6 Cr, and corners with 6 Li.", "Another structure of this formula, one from the Materials Project in space group Pnma, lies 4 meV per atom above the crystal, which counts as a tie, and its volume is about 5% smaller.", "The relaxed crystal is itself among the listed phases, one built by analogy with a form of LiMn₂O₄.", "Occupations of the d shells' natural orbitals, out of 1 for each spin, with U = 1 eV on Cr: Cr, majority 0.92, 0.88 × 2, 0.37 × 2 and minority 0.27 × 2, 0.11, 0.10 × 2.", "The electrons with a U may settle in several states, and this is the lowest that a search found in this cell.", "The crystal comes out as a metal with its U, which suits insulators: a U favours moments, and an order of charges or orbitals that would open a gap can be missed."]}, "run_times": {"relaxation_and_ground_state": ["The learned potential PET-OMat, first guess at the structure, which DFT may not use (14 atoms): 9 s on 4 vCPUs (AMD EPYC).", "r²SCAN+U single point, 26 runs: from 7 s (14 atoms, 5×5×5 k-mesh, light settings) to 39 s (28 atoms, 64 k-points, spin-polarised, light settings) on 4 vCPUs (Intel Xeon), summing to 8.3 min.", "r²SCAN+U single point, 2 runs (spin-polarised): 18 s (14 atoms, 9×9×9 k-mesh) and 57 s (28 atoms, 432 k-points) on 16 vCPUs (Intel Xeon).", "r²SCAN+U search for the lowest filling of the orbitals, 2 runs (14 atoms, 16 k-points, spin-polarised, light settings): 7 to 13 s each on 4 vCPUs (Intel Xeon).", "r²SCAN+U relaxation, 4 runs (spin-polarised): from 12 s (14 atoms, 7×7×7 k-mesh, 6 steps) to 71 s (28 atoms, 196 k-points, 9 steps) on 16 vCPUs (Intel Xeon), summing to 2.0 min.", "r²SCAN+U single point with band energies, 2 runs (14 atoms, 864 k-points, spin-polarised): 11 s (bands at 72 k-points) and 11 s (bands at 9 k-points) on 16 vCPUs (Intel Xeon).", "Together these used 92 vCPU-minutes."]}}